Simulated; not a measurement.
{"film": "amorphous In–Ga–Zn oxide (In:Ga:Zn = 2:1:1)", "defect": "one added H", "method": "Plane-wave PAW DFT in VASP 6.6.1, with the potentials In_d, Ga_d_GW, Zn, O and H, at 450 eV, in a periodic amorphous cell of about 72 metal atoms, made self-consistent at the one k-point (¼, ¼, ¼). Each run begins with a rough one in PBEsol, which in a charged cell gives a BRMIX warning, as it starts from neutral atoms. Every run is a single point at a structure that r²SCAN relaxed in our DFT code, in a cell that a learned potential had quenched. A defect's structure is a minimum from a search about one site. It needn't be the lowest there, nor its charge the stable one. The cell has one defect for about 100 O, and a uniform background cancels any charge. Its O are matched to the perfect film's by the least movement, which also names any vacant site, and a distance from the defect is from the nearest of that site and its H. r²SCAN and LAK are meta-GGAs, and HSE06 is a screened hybrid. A quadrupole coupling, as NMR sees it, is C_Q = eQV_zz/h, where V_zz is the largest principal value in size of the electric field gradient at the nucleus, with the atoms at rest and no spin. η is that tensor's asymmetry, from 0 to 1, and near 1 the sign of C_Q means little. Q is 2.85783 for ²H, −25.58 for ¹⁷O, 772 for ¹¹⁵In, 107 for ⁷¹Ga and 122 for ⁶⁷Zn, in mb (Pyykkö, Mol. Phys. 116, 1328, 2018), the last good to 8%. The cores are frozen, so their polarisation is left out. The atoms described are any H, any hydroxyl's O, the nearest metal to any H on metal and, where electrons are trapped, the nearby metal or pair of metals whose spheres gain most s electrons in r²SCAN. Beside an H, those must also match the metals that hold the electrons in our DFT code. If that leaves no O or no metal, the most changed one is added, which is that within 4 Å whose 1s level the defect moves most, up or down. In, Ga and Zn count as bonded to O within 2.65, 2.35 and 2.5 Å, and to H within 2.45, 2.2 and 2.25, and H to O within 1.3.", "film's_making": "The film is modelled by 8 cubic, periodic and stoichiometric cells of 171 atoms, with no surface and no hydrogen of their own. A learned potential cooled each from a melt, at 10 K/ps from 1,900 to 700 K, at no pressure. r²SCAN relaxed the cells to zero pressure, though a cube keeps a shear stress of about 1 GPa, and aged them: it put a vacancy (neutral, and +2) or a proton at each O, or a hydride beside each metal atom, relaxed, undid that and relaxed again, and kept any form that was over 0.04 eV lower with no O–O or metal–metal bond. A wider search can still find lower ones. A sputtered or ALD film isn't made so, and its structure may differ.", "known_errors": "Against PySCF's r²SCAN with all electrons in 11 small molecules, the gradients at In, Ga and Zn were on average 10 to 12% too small with the usual potentials, and 2 to 4% with semicore ones, which free the next s and p shells. With either they were about 4% too small at O, and 3% too large at H. In four cells of amorphous InGaZnO₄, semicore potentials raised In's by 10%, Ga's by 9% and Zn's by 4%. No value here is corrected for that. In five defects' cells with the usual potentials, a cutoff of 600 eV or four k-points moved an element's in r²SCAN by under 1% on average. No larger cell was tried, and no second code has repeated a film.", "lab_check": "Against seven measured couplings of Zn, Ga and O in crystalline oxides and hydroxides, r²SCAN's median miss was 20%, which misses our bar of 15%, LAK's 20% and HSE06's 18%. r²SCAN's were 20 to 26% too small at three Ga, 43% at the one Zn, and up to 17% too large at three O. With semicore potentials, which we tried afterwards, its median miss was 18%. We found none at In or H, or in a film.", "series": "Quadrupole couplings: added H atoms in amorphous In–Ga–Zn oxide (In:Ga:Zn = 2:1:1)", "cell": {"name": "cell 2, site 84", "atoms_with_no_defect": "In36 Ga18 Zn18 O99", "side_Å": 13.01, "film's_density_g/cm³": 6.1}, "charge": "−1", "hydrogen_is": "a hydroxyl", "atoms_within_4_Å_of_the_defect_or_described_below,_by_their_numbers_in_this_cell,_xyz_in_Å": "H 171: 0.00 0.00 0.00; O 162: -0.29 0.06 -0.92; O 117: 0.00 1.52 1.90; In 7: -1.25 -1.75 -1.51; O 93: 1.35 -1.50 1.77; In 2: 1.49 0.96 -2.02; Zn 54: 1.09 0.17 2.59; Ga 39: -1.57 2.08 1.07; O 84: 2.51 -0.83 -1.39; O 110: -2.92 1.05 0.53; O 72: 0.29 -3.06 -0.74; Zn 55: 2.24 -2.26 0.12; O 141: 2.66 1.93 -0.58; O 87: -0.83 3.27 -0.11; Zn 70: -2.27 -2.70 1.49; O 167: -2.56 -0.71 -2.80; In 23: -3.35 0.98 -1.68; O 83: 0.78 -0.05 -3.82; O 165: 0.44 2.51 -2.94; O 103: -2.38 -3.19 -0.39; In 4: -1.53 3.05 -2.16", "about_this_form": ["In r²SCAN this form's highest filled level lies over the conduction edge or within 0.3 eV of it, so in a larger cell the band may take its electrons.", "Its H is bonded as at charge +1, and metals nearby trap the two further electrons. Except in Ga-rich films with no In, such forms nearly always lie over their site's form at +1 in HSE06, even with the Fermi level at the conduction edge."], "nuclei": [{"nucleus": "²H of atom 171", "is": "a hydroxyl's H", "neighbours_(and_how_many_O_each_metal_has)": "nearest O at 0.969 and 2.43 Å; its O has In at 2.13 Å (5 O), In at 2.27 Å (6 O)", "C_Q_MHz": {"r²SCAN": 0.295, "LAK": 0.296, "HSE06": 0.296}, "η": {"r²SCAN": 0.07, "LAK": 0.06, "HSE06": 0.07}}, {"nucleus": "¹⁷O of atom 162", "is": "a hydroxyl's O", "neighbours_(and_how_many_O_each_metal_has)": "In at 2.13 Å (5 O), In at 2.27 Å (6 O); H at 0.969 Å", "from_the_defect_Å": 0.97, "in_the_perfect_film": "Ga at 1.87 Å (4 O), In at 2.08 Å (5 O), In at 2.19 Å (6 O)", "moved_from_there_Å": 0.19, "in_the_perfect_film_in_r²SCAN": {"C_Q_MHz": 5.43, "η": 0.46}, "C_Q_MHz": {"r²SCAN": 7.01, "LAK": 6.95, "HSE06": 7.15}, "η": {"r²SCAN": 0.86, "LAK": 0.94, "HSE06": 0.82}}, {"nucleus": "¹¹⁵In of atom 4", "is": "a metal with a share of the trapped electrons", "neighbours": "O at 2.14, 2.18, 2.18 and 2.35 Å; nearest metal In at 2.80 Å", "from_the_defect_Å": 4.04, "in_the_perfect_film": "O at 2.11, 2.11, 2.15, 2.18 and 2.24 Å; nearest metal Zn at 2.95 Å", "moved_from_there_Å": 0.36, "s_electrons_gained_in_r²SCAN": 0.13, "in_the_perfect_film_in_r²SCAN": {"C_Q_MHz": -168, "η": 0.78}, "C_Q_MHz": {"r²SCAN": -207, "LAK": -222, "HSE06": -233}, "η": {"r²SCAN": 0.76, "LAK": 0.72, "HSE06": 0.7}}, {"nucleus": "¹¹⁵In of atom 23", "is": "a metal with a share of the trapped electrons", "neighbours": "O at 2.16, 2.18, 2.22 and 2.26 Å; nearest metal In at 2.80 Å", "from_the_defect_Å": 3.87, "in_the_perfect_film": "O at 2.06, 2.07, 2.07, 2.20 and 2.36 Å; nearest metal Zn at 2.92 Å", "moved_from_there_Å": 0.45, "s_electrons_gained_in_r²SCAN": 0.07, "in_the_perfect_film_in_r²SCAN": {"C_Q_MHz": 245, "η": 0.52}, "C_Q_MHz": {"r²SCAN": -284, "LAK": -298, "HSE06": -308}, "η": {"r²SCAN": 0.84, "LAK": 0.79, "HSE06": 0.79}}], "other_atoms_within_4_Å": {"columns": "the atom (and its neighbours), its distance from the defect in Å, C_Q in MHz in the perfect film in r²SCAN, the same here in r²SCAN, LAK and HSE06, and η here in r²SCAN", "rows": ["O 117 (InGaZn) 2.43 4.95 5.20 4.84 5.42 0.68", "In 7 (5 O) 2.63 139 -171 -171 -183 0.93", "O 93 (GaZn2) 2.68 5.74 5.63 5.25 5.81 0.46", "In 2 (6 O) 2.69 233 287 286 301 0.56", "Zn 54 (3 O) 2.82 47.2 47.9 48.9 48.5 0.40", "Ga 39 (4 O) 2.82 -11.6 -26.0 -26.1 -27.3 0.84", "O 84 (In2Zn2) 2.99 2.06 1.93 1.78 2.07 0.47", "O 110 (In2Ga, was In2GaZn) 3.15 -2.62 4.21 -3.92 -4.40 0.98", "O 72 (In3Zn) 3.16 -1.82 -1.24 -1.22 -1.29 0.65", "Zn 55 (5 O) 3.18 -20.2 -19.6 -20.1 -20.3 0.58", "O 141 (In3Zn) 3.33 -2.06 -2.71 -2.46 -2.84 0.38", "O 87 (InGaZn) 3.37 5.19 4.90 4.55 5.07 0.59", "Zn 70 (4 O) 3.83 24.3 24.2 24.8 24.6 0.28", "O 167 (In2GaZn) 3.86 2.58 -2.29 -2.21 -2.46 0.91", "O 83 (InGa2Zn) 3.89 -3.43 -3.17 -3.04 -3.28 0.82", "O 165 (In3Ga) 3.90 1.36 1.74 1.68 1.84 0.74", "O 103 (In2GaZn, was InGaZn) 4.00 4.68 -2.79 -2.68 -2.90 0.85"]}, "run_times": ["r²SCAN ground state, with core levels and field gradients, in VASP, 2 runs (171 to 172 atoms): 487 to 654 s each on 16 vCPUs (AMD EPYC).", "LAK ground state, with core levels and field gradients, in VASP (172 atoms): 561 s on 16 vCPUs (AMD EPYC).", "HSE06 ground state, with core levels and field gradients, in VASP (172 atoms): 3,458 s on 16 vCPUs (AMD EPYC)."]}